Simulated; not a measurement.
{"formula": "Ca3Si5", "space_group": "Fdd2", "property": "orbital make-up of the electronic states", "method": {"name": "r²SCAN, with Löwdin's projections of the states", "program": "our DFT code", "known_error": "In our tests on 61 crystals, our DFT code and VASP agreed within 0.05 eV on a centre and 1 point on a share nine times in ten, but another choice of orbitals often changes a share by 10 to 60% of itself, and typically moves a centre by 0.1 eV, or by 0.3 for an early metal's d and 0.7 for a metal's p."}, "notes": ["Our DFT code projects the states on free atoms' orbitals, made orthogonal by Löwdin's method, and our own script averages over energy, so counts and shares are approximate.", "A shell's centre is the mean energy of the middle 80% of its filled states, over all its element's atoms, and its marks are the means around their 10% and 90% points. Its count includes its share of the bonds, so a formally empty shell has one too.", "Energies are from the Fermi level, and states are counted down to −17 eV. A shell may have gaps between its marks, so its centre is a mean and needn't be a level. Weight in a distant band can pull a mark far out, and the centre too.", "Densities of states are of both spins, and are converged to about 5%, except beside narrow peaks and in dips. Those at the Fermi level are averaged over about 0.1 eV, so beside a steep edge they take in its tail.", "The rest of the states lies in shells that aren't named, such as most elements' outer s, or in no orbital, as between the atoms. Most metals' empty p shells aren't projected on, so their neighbours' counts and shares take in part of that weight.", "The empty d shell of Ca is projected on for the shares, and not for the counts.", "The d shell of Ca is wide enough to take in part of the neighbours' states, so its weight at the Fermi level can be too high."], "values": {"filled_shells": {"Si 3p": {"electrons_per_atom": 3.4, "centre_eV": -2.93, "lower_mark_eV": -7.3, "upper_mark_eV": -0.6}}, "states_at_the_fermi_level_per_eV_per_atom": 0.18, "mean_states_per_eV_per_atom_in_ranges_from_the_fermi_level": {"−1.5 to 0 eV": 0.44, "−0.3 to 0 eV": 0.43, "0 to 0.3 eV": 0.17, "0 to 1.5 eV": 0.32}, "shares_at_the_fermi_level_percent": {"Si 3p": 60, "Ca 3d": 30, "the rest": 10}, "states_at_the_fermi_level_per_eV_per_atom_of_its_element": {"Ca 3d": 0.15, "Si 3p": 0.18}}, "structure": {"cell": {"a": 5.846, "b": 17.678, "c": 13.883}, "sites": [["Ca", "8a", 0, 0, 0], ["Ca", "16b", 0.0181, 0.1694, 0.5023], ["Si", "8a", 0, 0, 0.5749], ["Si", "16b", 0.0115, 0.1633, 0.0848], ["Si", "16b", 0.0192, 0.1691, 0.9162]], "relaxed_in": "r²SCAN", "starting_structure": "a calculated one from the Alexandria database"}, "ground_state": {"method": "r²SCAN", "program": "our DFT code", "energy_above_hull_meV_per_atom": 58, "magnetic_order": "none"}, "notes_on_the_results": {"notes": ["Within 1.5 eV of the Fermi level the density of states, per eV and atom and averaged over about 0.1 eV, is highest (0.57) at −0.25 eV. Within 1.5 eV of the Fermi level it is lowest (0.14) at +0.10 eV.", "The remaining notes are on the crystal's structure and ground state.", "Another structure of this formula, one built by analogy with a form of Yb₃Si₅, in space group P-62m, lies 15 meV per atom below the crystal."]}, "run_times": {"this_property": ["Our DFT code, r²SCAN single point with density of states, 2 runs (16 atoms, 7×7×7 k-mesh, 13×13×13 k-mesh for the density of states): 99 s to 1.8 min each on 16 vCPUs (AMD EPYC).", "Of these, the runs added for the analysis of the shells (methods run: r²SCAN) used 26 vCPU-minutes.", "Of these, the runs added for the analysis of the Fermi level (methods run: r²SCAN) used 29 vCPU-minutes.", "A calculation may also rest on runs that weren't added for it."]}}